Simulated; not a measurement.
{"formula": "RbWOBr4", "space_group": "C2/m", "property": "magnetic ordering temperature, exchange couplings and magnons", "method": {"name": "r²SCAN+U+rVV10 (U = 3 eV on W) fit to collinear orders' energies, with a classical Monte Carlo", "program": "The DFT code and UppASD 6.0.2", "known_error": "On oxides and fluorides with a U it was mostly too low, and came within a quarter of the measured ordering temperature for 7 of 9 in our first test but only 1 of 11 in a second, where it gave 0.1 to 2 times the measured one, and it was far too high for a ferromagnetic iodide."}, "notes": ["The couplings are from the energies of collinear orders, with the relaxed crystal held. 14 runs were made, in cells of up to 28 atoms. The k-meshes have 12 to 36 points.", "The Curie–Weiss temperature is much rougher than an ordering temperature, and can have the wrong sign where couplings compete.", "A coupling's neighbours are the number of such pairs that an atom of its first site has, on average.", "With the same couplings, quantum spins S would have mean-field and Curie–Weiss temperatures (S + 1)/S times as large as these classical ones.", "With a U the couplings and magnons may still be too strong. Classical spins order too low, which can hide that in the temperature.", "The values leave out spin–orbit coupling.", "The remaining notes are on the crystal's structure and ground state.", "The magnetic orders were compared without spin–orbit coupling, which is strong on W, and can change which is lowest.", "r²SCAN+U+rVV10 can choose the wrong magnetic order, or give one to a crystal that really has none.", "A U can give moments to a compound with one d electron that really has none, as it does the metal SrVO₃, and VO₂, whose ions really pair."], "caution": "Some of these results are doubtful; see the notes after them.", "values": {"neel_temperature_K": 4.7, "mean_field_temperature_K": 18, "curie_weiss_temperature_K": 15, "model_keeps_the_order": true, "magnon_bandwidth_meV": 18, "fastest_magnon_speed_km_per_s": 1.6, "mean_spins_with_what_they_induce_μB": {"W": 1.0}, "chief_couplings": [{"pair": "W–W", "distance_Å": 3.8, "neighbours": 2, "spins": "parallel", "J_meV": 2.15}, {"pair": "W–W", "distance_Å": 8.02, "neighbours": 2, "spins": "opposed", "J_meV": -0.21}]}, "structure": {"cell": {"a": 13.301, "b": 3.795, "c": 8.024, "beta": 108.61}, "sites": [["Rb", "2a", 0, 0, 0], ["W", "2d", 0, 0.5, 0.5], ["O", "2c", 0, 0, 0.5], ["Br", "4i", 0.3532, 0, 0.2039], ["Br", "4i", 0.3611, 0, 0.6536]], "relaxed_in": "r²SCAN+U+rVV10 (U = 3 eV on W)", "starting_structure": "a calculated one, made by putting other elements into a structure from the Materials Project or the Crystallography Open Database and relaxing it with the learned potential PET-OMat"}, "ground_state": {"method": "r²SCAN+U+rVV10", "program": "dft", "energy_above_hull_meV_per_atom": 15, "magnetic_order": "antiferromagnetic"}, "notes_on_the_results": {"notes": ["They are fitted to E = −Σ J e·e over pairs of unit vectors, so a positive J favours parallel spins. There are 4 couplings, out to 8.0 Å, which take in those of longer bonds. Of the couplings, 2 are too small to tell from none, and taken as none. The fit misses the energies by 0.21 meV per spin, where those energies span 4.8 meV per spin. So large a misfit could hide weak couplings that matter, so the results are rough.", "All of one atom's couplings add up to: W +4.73 meV. In such a sum each counts as positive where it favours this order. In the model, parallel spins lie 0.42 meV per spin above this order, with the structure held.", "In the model this order is stable against every small turn, so no spiral, canting or other order lies lower.", "In one direction its order has next to no stiffness, since its layers or chains are hardly coupled or since couplings cancel, and a lone layer or chain of such spins never quite orders. So the Monte Carlo's figure is only an estimate: the temperature at which the order spreads across the finite sample that was simulated, or across one of its layers. Whether and where the real crystal orders would depend on its anisotropy and on quantum fluctuations, which are left out.", "The magnons are from linear spin-wave theory without anisotropy. The long waves' speed in the slowest direction couldn't be settled.", "The remaining notes are on the crystal's structure and ground state.", "The gap in r²SCAN+U+rVV10 may be too narrow, but a U on Mo or W can also open a gap in a crystal that is really a metal."]}, "run_times": {"this_property": ["r²SCAN+U+rVV10 single point, 12 runs (spin-polarised): from 5 s (14 atoms, 36 k-points) to 19 s (28 atoms, 18 k-points) on 16 vCPUs, summing to 2.4 min.", "r²SCAN+U+rVV10 single point, 2 runs (14 atoms, 24 k-points, spin-polarised): 18 to 23 s each on 4 vCPUs (Intel Xeon).", "UppASD, classical Heisenberg Monte Carlo temperature scan with the model's ground state and spin waves (2 spins and 4 couplings per cell, supercells of some thousands of spins): 24 s on 16 vCPUs (AMD EPYC).", "Together these used 47 vCPU-minutes."]}}